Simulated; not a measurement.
{"formula": "KNiP3O9", "space_group": "R3", "property": "spontaneous polarisation and its reversal", "method": {"name": "r²SCAN+U (U = 2.4 eV on Ni), by the Berry phase along a path from a relaxed non-polar structure, at 0 K", "program": "The DFT code, with our own scripts for that structure, the path, the branch and the barrier", "known_error": "In our tests on 22 ferroelectric phases, the polarisation at 0 K was typically 28% from the one measured at finite temperature and usually too high, by half or more in all five with barriers under 5 meV per atom. At worst it was 6.6 times the measured one in SrBi₂Ta₂O₉ and 3.5 times in Sn₂P₂S₆, or 1.9 and 2.3 times other published values, which we took up only after seeing those misses. No measurement tests the barrier or the field."}, "notes": ["The polarisation is the change from the reference, a non-polar structure halfway to the reversed crystal, on the one branch that the Berry phase follows over 6 points of a path from there to the crystal, which are interpolated and not relaxed. It is the charge that this route carries, and one that moves other atoms, or turns whole molecules, can give another size or the opposite sign.", "The reference was relaxed with its symmetry held, and is given with its own axes, origin and order of sites.", "The reference is the top of the path. Another route could be easier.", "The ideal field comes from the path's steepest slope of the energy against the polarisation, with the whole crystal turning over at once. Real crystals switch at far lower fields, by moving the walls between domains, if they don't break down first.", "References were sought only in the crystal's primitive cell. An antipolar order that needs a larger cell wasn't tried, and could lie far lower, even below the crystal.", "The remaining notes are on the crystal's structure and ground state.", "In our tests on oxides of divalent Mn or Ni, the gap in r²SCAN with a U was mostly too narrow, by up to 1.8 eV.", "r²SCAN+U can choose the wrong magnetic order, or give one to a crystal that really has none."], "caution": "Some of these results are doubtful; see the notes after them.", "structure": {"cell": {"a": 10.107, "c": 6.968}, "sites": [["K", "3a", 0, 0, 0], ["Ni", "3a", 0, 0, 0.4922], ["P", "9b", 0.1051, 0.7615, 0.3592], ["O", "9b", 0.0538, 0.7016, 0.5742], ["O", "9b", 0.0778, 0.89, 0.316], ["O", "9b", 0.1881, 0.0732, 0.6671]], "relaxed_in": "r²SCAN+U (U = 2.4 eV on Ni)", "starting_structure": "a measured one from the Crystallography Open Database"}, "values": {"spontaneous_polarisation_μC_per_cm2": 1.8, "switching_barrier_upper_bound_meV_per_atom": 18.1, "polar_well_depth_upper_bound_meV_per_atom": 18.1, "ideal_switching_field_upper_bound_MV_per_cm": 178, "its_components_along_the_axes_μC_per_cm2": {"c": 1.8}, "quanta_between_branches_μC_per_cm2": {"c": 54.3}, "shifts_along_the_polarisation_Å": {"K": -0.13, "Ni": -0.19, "P": 0.05, "O1": 0.38, "O2": -0.24, "O3": -0.15}, "reference_band_gap_eV": 5.05, "reference_energy_above_the_crystal_meV_per_atom": 18.1, "reference_structure": {"space_group": "R32", "cell": {"a": 10.154, "c": 7.278}, "sites": [["K", "3a", 0, 0, 0], ["Ni", "3b", 0, 0, 0.5], ["P", "9d", 0.5673, 0, 0], ["O", "9e", 0.6599, 0, 0.5], ["O", "18f", 0.0875, 0.1871, 0.3311]]}}, "ground_state": {"method": "r²SCAN+U", "program": "dft", "energy_above_hull_meV_per_atom": 0, "magnetic_order": "ferromagnetic", "kind_of_order_is_decided_in_this_method": false}, "notes_on_the_results": {"notes": ["The shifts of the crystal's sites run from the reference to the crystal, and are measured from the mean of the O atoms. The largest shift in any direction is 0.63 Å, of O.", "The path has a gap at every point that was calculated.", "Another reference, in space group R32, lies 322 meV per atom above the crystal. Its unrelaxed path's barrier is 322 meV per atom. By that route the polarisation would be 56.1 μC/cm² along +c, since other atoms end in other places, and so more or less charge is carried across the crystal.", "The search went on to far references, which take a large shear, or a shift of over 1.2 Å for some atom or 0.56 Å as a root mean square, but any that DFT was given couldn't be relaxed, or changed too far as it relaxed.", "The remaining notes are on the crystal's structure and ground state.", "The magnetic order is undecided, since the lowest states are too close to rank with confidence."]}, "run_times": {"this_property": ["r²SCAN+U relaxation, 8 runs (14 atoms, spin-polarised): from 9 s (54 k-points, 8 steps) to 3.2 min (480 k-points, 6 steps) on 16 vCPUs, summing to 8.8 min.", "r²SCAN+U single point, 2 runs (14 atoms, spin-polarised): 33 s (6×6×6 k-mesh) and 34 s (176 k-points) on 4 vCPUs (AMD EPYC).", "r²SCAN+U single point, 2 runs (14 atoms, spin-polarised): 25 s (504 k-points) and 31 s (480 k-points) on 16 vCPUs (AMD EPYC).", "r²SCAN+U single point with band energies, 4 runs (14 atoms, spin-polarised): from 10 s (6×6×6 k-mesh, bands at 13 k-points) to 38 s (6×6×6 k-mesh, bands at 39 k-points) on 16 vCPUs, summing to 79 s.", "r²SCAN+U single point with Berry-phase polarisation, 16 runs (14 atoms, 4×4×4 k-mesh, spin-polarised): 12 to 19 s each on 4 vCPUs, summing to 4.1 min.", "The learned potential PET-OMat, screening of polarisation-switching paths (14 atoms, 2 paths): 16 s on 4 vCPUs (Intel Xeon).", "r²SCAN+U relaxation, unconverged (14 atoms, 48 k-points, spin-polarised, 30 steps): 7.3 min on 16 vCPUs (Intel Xeon).", "Together these used 5.3 vCPU-hours."]}}